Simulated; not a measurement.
{"formula": "Eu2Co3O8", "space_group": "C2/m", "property": "magnetic ordering temperature, exchange couplings and magnons", "method": {"name": "r²SCAN+U (U = 2.3 eV on Co and 5.4 eV on Eu) linear response, with a classical Monte Carlo", "program": "The DFT code and UppASD 6.0.2", "known_error": "Our tests had too few crystals with such spins to give its error."}, "notes": ["These values belong to the calculated collinear order, which may well not be the real one, and another order would have others.", "The spins are turned slightly, with all the electrons free to relax, and the energy is mapped on E = −Σ J e·e over pairs of unit vectors, so a positive J favours parallel spins.", "The response is on a k-mesh of 60 points, with 272 empty bands and a smearing of 0.05 eV.", "The Curie–Weiss temperature is much rougher than an ordering temperature, and can have the wrong sign where couplings compete.", "With a U the couplings and magnons may still be too strong. Classical spins order too low, which can hide that in the temperature.", "An element's sites are numbered as they come in the structure.", "The remaining notes are on the crystal's structure and ground state.", "r²SCAN puts Eu's filled 4f levels too high, which narrows the gap of a compound of divalent Eu or closes it, and its volume can be 5% too small. It also binds trivalent Eu too weakly, by about 0.6 eV for each Eu atom beyond its usual error, in our test against measurement.", "Beside the open 4f shell of trivalent Ce, Eu or Yb, the gap in r²SCAN+U usually opens at the 4f levels, and was 4 to 8 times too narrow in our tests on five oxides.", "r²SCAN+U can choose the wrong magnetic order, or give one to a crystal that really has none."], "caution": "Some of these results are doubtful; see the notes after them.", "values": {"neel_temperature_K": null}, "structure": {"cell": {"a": 10.901, "b": 5.83, "c": 4.959, "beta": 109.71}, "sites": [["Eu", "4i", 0.2788, 0, 0.8167], ["Co", "2a", 0, 0, 0], ["Co", "4h", 0, 0.2512, 0.5], ["O", "4i", 0.0956, 0, 0.4024], ["O", "4i", 0.3954, 0, 0.5389], ["O", "8j", 0.1011, 0.2192, 0.898]], "relaxed_in": "r²SCAN+U (U = 2.3 eV on Co)", "starting_structure": "a guess, made by putting other elements into another crystal's structure, and relaxing or resizing it with learned potentials"}, "ground_state": {"method": "r²SCAN+U", "program": "dft", "energy_above_hull_meV_per_atom": 70, "magnetic_order": "antiferromagnetic", "kind_of_order_is_decided_in_this_method": false}, "notes_on_the_results": {"notes": ["None of the figures below is given as a value, since its Eu has the moment of the trivalent ion, whose real orbital moment cancels its spin, so that the real crystal may lack the model's spins on Eu.", "In this calculation it is an insulator. Its spins are Eu 6.01 and Co1 0.98 μB, with what they induce around them.", "The chief couplings in meV, each with the first atom's number of such neighbours and how their spins lie: Eu–Co1 +3.98 (1 at 3.45 Å, parallel), −0.28 (2 at 3.70 Å, opposed), −0.91 (1 at 4.16 Å, opposed), +0.73 (2 at 6.11 Å, parallel), −0.53 (2 at 6.26 Å, parallel); Eu–Eu −0.15 (2 at 3.60 Å, opposed), −0.03 (2 at 4.17 Å, parallel); Co1–Co1 −3.31 (2 at 4.96 Å, opposed). They are chosen by strength, number and nearness, and the strongest left out is Eu–Eu −0.87 (1 at 4.54 Å, parallel).", "All of one atom's couplings add up to: Eu +4.94, Co1 +20.4 meV. In such a sum each counts as positive where it favours this order. The model fades them out between 7 and 14 Å, and each sum is of the faded ones, though the chief couplings are given whole. In the model, parallel spins lie 4.4 meV per spin above this order, with the structure held.", "Cooled in UppASD, the model ends in a spiral or canted state, 0.06 meV per spin below this order. That gain is 1.2% of the cooled state's energy. In that state the Eu–Eu pairs at 4.54 Å that are parallel in this order have a mean cosine of +0.23, and the Eu–Co1 pairs at 6.26 Å that are parallel in this order have a mean cosine of +0.37.", "In a classical Monte Carlo (UppASD) the cooled state orders at 28 K, against 52 K in mean field. That state isn't the collinear order that was calculated. The Curie–Weiss temperature is +0.27 K for these classical spins.", "In our tests this response put near neighbours' couplings up to about 4 meV too far in favour of the order that it started from. With couplings as weak as these, that can decide whether the order is stable, and raise its temperature and its magnons' energies and speeds.", "With the same couplings, quantum spins that all had one S would have mean-field and Curie–Weiss temperatures (S + 1)/S times as large as these classical ones. But the model's moments differ in size, and if the real spins do too, no such factor holds.", "The remaining notes are on the crystal's structure and ground state.", "Its Eu has a moment of about 6 μB, which marks it as trivalent, or nearly so. The real trivalent ion has no moment in its ground state, since its orbital moment, which is left out here, cancels its spin. r²SCAN+U also puts its one empty majority-spin 4f level at or just above the Fermi level, which closes any real gap or makes it far too narrow.", "The magnetic order is undecided, since the lowest states are too close to rank with confidence.", "The gap depends on the order: in r²SCAN+U and on the same k-points, another state, with a net moment of 13.0 μB per formula unit, has a gap that is 0.22 eV narrower."]}, "run_times": {"this_property": ["r²SCAN+U single point (26 atoms, 60 k-points, spin-polarised, light settings): 65 s on 16 vCPUs (Intel Xeon).", "r²SCAN+U single point with exchange couplings, with its SCF unconverged (26 atoms, 60 k-points, spin-polarised): 93 s on 16 vCPUs (AMD EPYC).", "r²SCAN+U single point with exchange couplings (26 atoms, 60 k-points, spin-polarised): 39 min on 16 vCPUs (Intel Xeon).", "UppASD, classical Heisenberg Monte Carlo temperature scan with the model's ground state (6 spins and 704 couplings per cell, supercells of some thousands of spins): 27 s on 16 vCPUs (Intel Xeon).", "Together these used 11 vCPU-hours."]}}